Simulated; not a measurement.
{"formula": "HfGa3Al2", "space_group": "Cmmm", "property": "optical response and colour of a metal", "method": {"name": "r²SCAN", "program": "dft", "known_error": "In our tests on 21 metals, its reflectance near 633 nm missed the measured one by 4 percentage points in the median, but by 19 to 28 in copper, TiN and AuAl₂, and in an earlier test by 38 in VN."}, "notes": ["The spectrum is that of independent particles, without local fields or spin–orbit coupling. The free electrons' damping isn't calculated, but taken as 0.1 eV. The transitions between bands are smeared by 0.1 eV, and their lifetimes, which would smooth peaks and dips, are left out.", "A reflectance is a flat surface's at normal incidence, and the colour is that of its mirror reflection in daylight. They and ε are means over polarisations. The film is free-standing and has that mean ε, and the sunlight is AM1.5G. The sphere is far smaller than the wavelength, and a value for a range is a mean over photon energy. The dip is the lowest clear local minimum from 390 to 750 nm, and its place is only rough.", "The lowest plasmon is taken as the first energy at which ε₁ rises through zero with an ε₂ under 2, or under 5 if that zero is sharp. The strongest peak of energy loss can lie far higher. Over 8 eV ε₁ often grazes zero, so the plasmon can be many eV wide, and another zero could have counted. Its energy hasn't been tested against measurement."], "values": {"unscreened_plasma_energy_of_free_electrons_eV": 5.77, "least_unscreened_plasma_energy_over_polarisations_eV": 5.03, "polarisation_of_plasmon_and_onset": "along b", "lowest_plasmon_eV": 15.36, "interband_onset_eV": null, "reflectance_percent": {"450 nm": 66, "550 nm": 63, "633 nm": 65, "650 nm": 66}, "permittivity_at_633_nm": {"ε1": -9.0, "ε2": 29}, "dip_in_reflectance": {"wavelength_nm": 550, "reflectance_percent": 63}, "interband_ε2": {"0.5 eV": 118, "0.75 eV": 81, "1 eV": 61, "1.25 eV": 54, "1.5 eV": 41, "2 eV": 28, "3 eV": 28, "5 eV": 7.5}, "plasmonic_quality_−ε1/ε2_at_633_nm": 0.32, "colour_CIELAB": {"L*": 84, "a*": 2, "b*": -3, "C*": 3}, "sunlight_absorbed_by_an_opaque_piece_percent": 29, "daylight_through_a_10_nm_film_percent": 13, "width_of_hyperbolic_range_eV": 0.0, "absorption_of_a_small_sphere_in_water_um2_per_um3": {"400 to 700 nm": 8.1, "700 to 1350 nm": 2.9}, "mean_interband_ε2_from_800_to_2500_nm": 67}, "structure": {"cell": {"a": 3.981, "b": 13, "c": 3.877}, "sites": [["Hf", "2a", 0, 0, 0], ["Ga", "2c", 0.5, 0, 0.5], ["Ga", "4j", 0, 0.1712, 0.5], ["Al", "4i", 0, 0.3339, 0]], "relaxed_in": "r²SCAN", "starting_structure": "a calculated one from the Alexandria database"}, "ground_state": {"method": "r²SCAN", "program": "dft", "energy_above_hull_meV_per_atom": 125, "magnetic_order": "none"}, "notes_on_the_results": {"notes": ["The free electrons' plasma energy is 5.77 eV (5.7 along a, 6.4 along b and 5.0 along c). The plasmon is given for light polarised along b, where the crystal conducts best. With the transitions between bands, the lowest plasmon lies at 15.36 eV, where that polarisation's ε₁ rises through zero and ε₂, with the free electrons' part, is 0.28.", "For light polarised along b, the ε₂ of the transitions between bands is already over 1 at 0.3 eV, the lowest energy that is looked at, so no onset is given. A clear window, in which it stays under 1 just above the plasmon, is looked for only where the plasmon lies under 5 eV.", "At 633 nm, by axis, ε is 0.20 + 28i along a, −23 + 30i along b and −4.8 + 28i along c. Depending on the polarisation, it reflects 59% along a, 75% along b and 62% along c, a contrast of 17 points by the unrounded values.", "The absorption of a small sphere of it in water has no strong, clear peak between 0.5 and 5 eV, but rises to 44 μm² per μm³ by 5 eV. The sphere's plasmon needs ε₁ near −3.5 and a small ε₂.", "From 1.96 eV to 2.46 eV, ε₁ is negative for one polarisation and positive for another, and that is the widest of several such stretches. But to count as hyperbolic it has to be larger in size than ε₂ in both, and no such range is 0.05 eV wide. Within that stretch it comes nearest at 2.32 eV, where ε is 0.22 + 34i along a, −12 + 26i along b and 3.1 + 32i along c."]}, "run_times": {"this_property": ["r²SCAN single point with independent-particle optics (6 atoms, 576 k-points, 288-point k-mesh for the optics, 73 bands, k·p interpolation between the k-points): 63 s on 4 vCPUs (Intel Xeon)."]}}